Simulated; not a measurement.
{"formula": "Ba5PbP2", "space_group": "I4/mcm", "property": "a calculation that gave no result", "of": {"calculation": "an absorption spectrum with spin–orbit coupling", "settings": {"gap": "HSE06", "wavelength": 589, "thickness": 500}}, "method": {"name": "an absorption spectrum with spin–orbit coupling, for the crystal as relaxed in r²SCAN+rVV10", "program": "dft"}, "notes": ["The remaining notes are on the crystal's structure and ground state.", "The ground state's two gaps alone don't show whether spin–orbit coupling has inverted the bands.", "Without spin–orbit coupling, the gap in r²SCAN+rVV10 of a compound of Pb, Bi or Po can be far wider than the real one, as it is in PbTe and Bi₂Te₃."], "structure": {"cell": {"a": 8.79, "c": 15.829}, "sites": [["Ba", "4c", 0, 0, 0], ["Ba", "16l", 0.1567, 0.6567, 0.1294], ["Pb", "4a", 0, 0, 0.25], ["P", "8h", 0.3445, 0.8445, 0]], "relaxed_in": "r²SCAN+rVV10", "starting_structure": "a guess, made by putting other elements into another crystal's structure, and relaxing or resizing it with learned potentials"}, "ground_state": {"method": "r²SCAN+rVV10", "program": "dft", "energy_above_hull_meV_per_atom": 0, "magnetic_order": "none"}, "notes_on_the_results": {"notes": ["With spin–orbit coupling r²SCAN's bands have no gap, against 0.10 eV without it, and a metal's spectrum with the coupling hasn't been set up here."]}, "run_times": {"this_calculation": ["r²SCAN single point, 2 runs (16 atoms): 15 s (16 k-points) and 28 s (75 k-points) on 4 vCPUs (Intel Xeon).", "r²SCAN single point with band energies, 2 runs (16 atoms, 36 k-points): 11 s (bands at 18 k-points) and 17 s (bands at 40 k-points) on 16 vCPUs (Intel Xeon).", "r²SCAN+SOC single point with band energies (16 atoms, 3×3×3 k-mesh, with a search for the band edges over many further k-points): 71 s on 16 vCPUs (Intel Xeon).", "Together these used 29 vCPU-minutes."]}}